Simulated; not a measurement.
{"material": "amorphous SiO₂/largely crystalline HfO₂ with an oxide layer of 75% La and 25% Sm", "family": "dipole layers between amorphous silica and largely crystalline hafnia", "design": {"dopant": "La", "codopant": "Sm", "share": 25}, "added_cations_1e14_per_cm2": {"La": 5.44, "Sm": 1.81}, "method": "Learned potentials made this structure. NEP89 quenched the two films, and PET-MAD relaxed them, and then, with every mass set to 25 u, melted the middle of the stack at 5000 K, held it at 3200 K for 4.5 ps, cooled it to 1400 K in 9 ps and then to 100 K, and relaxed it. r²SCAN in our DFT code at 500 eV (PAW, Γ point, dipole correction) then relaxed it for up to 12 steps, towards 0.12 eV/Å. Atoms tagged 0 stayed where the potentials put them, and those tagged 2 moved as one body. The undoped stacks' and crystalline oxides' values were calculated beforehand in our DFT code, with the same PAW files. A threshold shift is the vacuum step of a blank, which is the same stack with a layer of HfO₂, less this stack's. The learned potential is poor for open 4f shells, so it melted Y in place of Sm, and only the DFT relaxation tells the two apart. There Sm is trivalent, with its 4f electrons held in the core, so their levels are left out of the gap.", "check_against_measurements": "This method missed its check: for six elements, differences between mean shifts were 0.32 V off, where 0.25 was allowed and predicting no change gives 0.44. That supports a large change's direction, and not its size. The other quantities are unchecked. No measured shift was compared for Sm.", "limits": "There is no silicon channel, gate metal or fixed charge, and the layer was put at the interface by hand. The potentials have no explicit long-range electrostatics. PET-MAD's energies favour large dipoles more than r²SCAN's do, so it probably exaggerates differences between layers. The slab's free faces can set its gap. The melt's height is fixed by an assumed volume for each oxide, which the added thickness mostly repeats.", "note": "This is one small glass. Its step scatters from glass to glass by 0.6 to 1.2 V, depending on the layer, so only the mean of many is a prediction. A state's shares are as our DFT code divides it among the atoms, and another division would give other shares.", "caution": "Some of these results are doubtful; see the notes after them.", "zero_of_the_shifts": "The blank only adds HfO₂ to HfO₂, which should shift nothing, yet its vacuum step lies 0.26 ± 0.05 V from that of the stack with no layer, for an unknown cause. So the zero of these shifts is unsure by about that much, and those from the blank were mostly more negative than the measured ones.", "threshold_shift_of_all_cells_V": {"mean": -0.629, "standard_error": 0.072, "cells": 127, "mean_from_the_stack_with_no_layer": -0.373}, "r2SCAN": {"vacuum_step_hafnia_less_silica_eV": 0.783, "slab_gap_eV": 3.388, "highest_filled_state_shares": {"O": 0.95, "Si": 0.0, "Hf": 0.05, "Sm": 0.0, "La": 0.0}, "lowest_empty_state_shares": {"O": 0.66, "Si": 0.25, "Hf": 0.0, "Sm": 0.0, "La": 0.08}, "threshold_shift_V": -2.368, "largest_force_left_eV_per_angstrom": 0.096, "dopants": {"La": {"effective_coordination_number": 5.27, "oxygen_bond_angstrom": 2.416, "share_of_its_oxygens_on_Si": 0.57, "share_of_its_oxygens_on_Hf": 0.57}, "Sm": {"effective_coordination_number": 5.51, "oxygen_bond_angstrom": 2.329, "share_of_its_oxygens_on_Si": 0.75, "share_of_its_oxygens_on_Hf": 0.33}}, "Si_O_Si_bridges": 39, "oxygens_on_one_Si": 18, "O_O_bonds": 0}, "structure_from_the_learned_potentials": {"cell_angstrom": [10.5, 10.5, 30.0], "elements": "O O Si O O O O Si O O O Si O O O Si O Si Si O O O O O O O Si O Si Si O O O Si O O Si O Si O Si O O O O Si O O Si O Si O O O O Si O O Si O O Si Si O O Si Si O Si Si O O O Hf O Hf O Hf Hf Hf Hf Hf O O O O O Hf O O O O O O O Hf O Hf O Hf O Hf O O Hf O Hf O Hf O O O Hf O O O O Hf O O O O O Hf O Hf Hf O O O Hf O Hf O O O O Hf O Hf O O O O O O Sm La O La O O O O Sm O O La La O La O La O", "tags": "01110110011110011111010011011001010100000110011000001100011110110000110111122212122222121112121122212221112212111122212212121121121111112222212111111111111111111111", "positions_angstrom": [[8.967, 6.445, 8.494], [1.057, 2.114, 12.541], [1.39, 2.426, 14.129], [5.106, 6.676, 10.062], [9.405, 0.626, 8.38], [7.788, 2.142, 13.569], [9.183, 4.985, 10.626], [9.169, 3.607, 6.625], [5.308, 5.463, 5.666], [5.162, 7.231, 14.459], [5.255, 8.393, 11.812], [6.096, 7.163, 11.214], [4.874, 0.098, 14.497], [7.286, 8.563, 8.258], [1.901, 3.538, 7.907], [1.557, 1.915, 11.042], [5.593, 2.4, 15.983], [1.991, 4.336, 9.279], [9.771, 0.052, 9.86], [3.24, 9.492, 10.219], [4.008, 9.13, 7.746], [3.564, 4.745, 9.505], [6.119, 5.39, 8.099], [0.86, 5.498, 9.167], [3.052, 9.51, 12.902], [10.468, 7.4, 13.869], [3.455, 10.267, 8.742], [9.172, 4.192, 13.305], [4.084, 9.496, 11.637], [6.698, 5.622, 6.547], [3.082, 10.198, 5.585], [0.786, 0.652, 10.313], [2.336, 0.606, 7.918], [9.519, 8.641, 14.411], [7.866, 4.524, 6.2], [1.262, 3.342, 10.332], [9.377, 0.523, 6.753], [7.292, 7.122, 6.191], [1.704, 3.716, 6.304], [3.676, 7.601, 5.451], [1.979, 0.696, 6.323], [8.756, 0.728, 10.878], [4.99, 0.365, 11.771], [3.804, 6.419, 7.631], [4.608, 0.813, 9.265], [6.112, 6.042, 14.094], [5.823, 2.647, 11.076], [8.884, 2.026, 6.301], [8.414, 7.812, 9.168], [9.402, 3.874, 8.21], [4.685, 5.792, 8.822], [0.396, 0.261, 6.176], [5.589, 4.577, 14.688], [2.117, 3.791, 14.554], [2.661, 4.949, 5.741], [9.754, 5.168, 9.115], [0.123, 4.007, 5.943], [8.384, 3.359, 15.881], [5.445, 4.006, 16.278], [2.895, 9.475, 15.683], [7.603, 7.423, 10.601], [7.172, 8.71, 6.624], [8.952, 2.996, 14.42], [7.648, 6.163, 14.572], [8.358, 9.813, 6.255], [4.127, 9.036, 6.13], [3.829, 6.07, 6.048], [2.122, 2.226, 5.747], [3.291, 10.259, 14.353], [4.718, 1.563, 10.675], [5.762, 9.239, 5.958], [9.577, 8.89, 9.662], [6.592, 4.304, 17.387], [7.345, 2.09, 17.361], [4.048, 4.327, 16.935], [3.834, 9.356, 23.014], [0.332, 5.474, 24.494], [2.081, 1.519, 24.118], [3.886, 7.949, 18.526], [7.329, 4.112, 23.024], [7.026, 8.092, 19.033], [2.082, 6.771, 24.122], [9.072, 5.522, 22.543], [7.334, 7.919, 24.549], [9.07, 0.271, 22.531], [0.332, 7.917, 24.545], [2.505, 1.901, 19.295], [0.331, 4.108, 23.02], [7.388, 1.442, 20.676], [8.855, 9.351, 18.821], [9.45, 4.1, 18.587], [5.584, 8.241, 22.734], [2.557, 7.179, 19.827], [2.081, 5.521, 22.539], [0.13, 6.565, 20.203], [0.785, 8.198, 19.35], [7.329, 2.666, 24.547], [7.331, 9.357, 23.014], [9.078, 2.995, 22.731], [9.151, 5.108, 20.32], [9.081, 8.241, 22.73], [0.33, 9.356, 23.016], [7.326, 0.224, 24.489], [0.38, 4.103, 20.91], [9.634, 10.12, 17.02], [7.446, 4.262, 20.913], [9.077, 1.521, 24.117], [5.58, 2.995, 22.733], [2.038, 0.384, 20.443], [5.583, 5.523, 22.541], [0.697, 0.621, 17.705], [0.03, 9.777, 14.998], [0.429, 2.627, 18.674], [3.02, 6.942, 17.046], [3.833, 0.222, 24.487], [2.083, 2.992, 22.728], [0.332, 2.665, 24.54], [8.96, 0.401, 20.328], [5.579, 0.272, 22.529], [3.832, 7.916, 24.545], [8.106, 6.414, 19.172], [2.082, 8.242, 22.73], [5.39, 9.469, 18.692], [5.583, 6.77, 24.127], [2.468, 9.518, 18.866], [2.061, 4.638, 16.59], [5.579, 1.517, 24.117], [10.369, 2.229, 14.685], [3.664, 4.331, 20.861], [0.323, 0.224, 24.487], [5.74, 0.347, 20.276], [0.188, 1.486, 20.38], [1.968, 5.301, 20.403], [8.969, 1.487, 18.407], [3.886, 10.181, 20.925], [0.397, 9.508, 20.813], [7.328, 5.475, 24.505], [9.08, 6.772, 24.126], [3.828, 2.664, 24.547], [3.832, 4.108, 23.021], [2.079, 0.269, 22.534], [1.67, 4.533, 18.598], [3.831, 5.474, 24.496], [7.183, 9.393, 20.779], [0.339, 8.37, 17.457], [6.386, 6.032, 12.388], [1.438, 7.777, 15.721], [8.291, 2.845, 11.323], [6.711, 7.619, 17.158], [5.605, 4.591, 19.733], [3.182, 1.935, 11.063], [2.537, 1.235, 14.47], [5.329, 6.913, 19.46], [1.494, 2.762, 16.881], [8.93, 6.313, 12.713], [7.769, 0.412, 16.35], [5.801, 1.711, 18.654], [8.678, 5.807, 16.83], [3.024, 1.036, 17.259], [8.829, 8.308, 15.883], [5.491, 2.138, 13.684], [8.287, 8.663, 13.375], [6.567, 8.915, 15.309], [0.5, 5.782, 16.169]]}, "structure_after_r2SCAN": {"cell_angstrom": [10.5, 10.5, 30.0], "elements": "O O Si O O O O Si O O O Si O O O Si O Si Si O O O O O O O Si O Si Si O O O Si O O Si O Si O Si O O O O Si O O Si O Si O O O O Si O O Si O O Si Si O O Si Si O Si Si O O O Hf O Hf O Hf Hf Hf Hf Hf O O O O O Hf O O O O O O O Hf O Hf O Hf O Hf O O Hf O Hf O Hf O O O Hf O O O O Hf O O O O O Hf O Hf Hf O O O Hf O Hf O O O O Hf O Hf O O O O O O Sm La O La O O O O Sm O O La La O La O La O", "tags": "01110110011110011111010011011001010100000110011000001100011110110000110111122212122222121112121122212221112212111122212212121121121111112222212111111111111111111111", "positions_angstrom": [[8.967, 6.445, 8.494], [0.894, 2.076, 12.51], [1.238, 2.303, 14.116], [5.069, 6.789, 9.967], [9.405, 0.626, 8.38], [7.961, 1.635, 13.293], [9.158, 4.907, 10.588], [9.169, 3.607, 6.625], [5.308, 5.463, 5.666], [4.76, 6.789, 14.294], [5.127, 8.308, 11.854], [6.023, 7.147, 11.2], [4.611, -0.246, 14.46], [7.286, 8.563, 8.258], [1.901, 3.538, 7.907], [1.484, 1.887, 11.046], [4.954, 2.118, 15.954], [1.991, 4.329, 9.29], [9.75, -0.006, 9.842], [3.19, 9.446, 10.162], [4.008, 9.13, 7.746], [3.572, 4.739, 9.501], [6.119, 5.39, 8.099], [0.86, 5.498, 9.167], [2.814, 9.394, 12.776], [10.105, 7.434, 13.705], [3.455, 10.267, 8.742], [8.905, 3.92, 13.24], [3.955, 9.4, 11.62], [6.698, 5.622, 6.547], [3.082, 10.198, 5.585], [0.725, 0.633, 10.296], [2.336, 0.606, 7.918], [9.032, 8.561, 14.289], [7.866, 4.524, 6.2], [1.265, 3.326, 10.325], [9.377, 0.523, 6.753], [7.292, 7.122, 6.191], [1.704, 3.716, 6.304], [3.676, 7.601, 5.451], [1.979, 0.696, 6.323], [8.654, 0.567, 10.815], [4.875, 0.255, 11.788], [3.804, 6.419, 7.631], [4.608, 0.813, 9.265], [5.801, 5.677, 13.929], [5.768, 2.54, 11.153], [8.884, 2.026, 6.301], [8.414, 7.812, 9.168], [9.402, 3.874, 8.21], [4.685, 5.792, 8.822], [0.396, 0.261, 6.176], [5.33, 4.179, 14.506], [1.9, 3.696, 14.523], [2.661, 4.949, 5.741], [9.754, 5.168, 9.115], [0.123, 4.007, 5.943], [7.863, 2.862, 15.601], [5.027, 3.742, 16.124], [2.524, 9.277, 15.547], [7.547, 7.396, 10.574], [7.172, 8.71, 6.624], [8.786, 2.655, 14.292], [7.299, 5.864, 14.498], [8.358, 9.813, 6.255], [4.127, 9.036, 6.13], [3.829, 6.07, 6.048], [2.122, 2.226, 5.747], [3.015, 10.082, 14.263], [4.644, 1.493, 10.736], [5.762, 9.239, 5.958], [9.613, 8.84, 9.608], [6.214, 3.887, 17.249], [6.821, 1.743, 17.32], [3.747, 4.367, 16.785], [3.344, 8.847, 22.88], [-0.158, 4.966, 24.36], [1.591, 1.011, 23.983], [3.373, 7.666, 18.562], [6.839, 3.603, 22.89], [6.573, 7.652, 18.941], [1.592, 6.263, 23.988], [8.582, 5.013, 22.408], [6.844, 7.411, 24.415], [8.58, -0.237, 22.397], [-0.158, 7.409, 24.411], [2.071, 1.482, 19.242], [-0.159, 3.6, 22.885], [6.879, 0.974, 20.544], [8.272, 9.0, 18.693], [9.024, 3.662, 18.407], [5.095, 7.733, 22.599], [2.052, 6.795, 19.815], [1.591, 5.012, 22.405], [-0.381, 6.095, 20.052], [0.292, 7.746, 19.256], [6.839, 2.158, 24.412], [6.841, 8.849, 22.88], [8.588, 2.487, 22.596], [8.679, 4.599, 20.189], [8.591, 7.733, 22.596], [-0.16, 8.848, 22.882], [6.836, -0.284, 24.354], [-0.077, 3.628, 20.768], [9.109, 9.875, 16.926], [6.972, 3.744, 20.766], [8.587, 1.012, 23.982], [5.09, 2.486, 22.599], [1.541, -0.059, 20.329], [5.093, 5.015, 22.406], [0.219, 0.4, 17.459], [-0.562, 9.749, 14.918], [0.076, 2.212, 18.498], [2.505, 6.698, 17.068], [3.343, -0.287, 24.353], [1.593, 2.484, 22.593], [-0.158, 2.156, 24.406], [8.47, -0.038, 20.215], [5.089, -0.236, 22.395], [3.342, 7.408, 24.41], [7.59, 5.954, 19.15], [1.592, 7.733, 22.596], [4.944, 9.076, 18.493], [5.093, 6.262, 23.993], [1.896, 9.161, 18.736], [1.727, 4.437, 16.522], [5.09, 1.009, 23.983], [10.243, 2.121, 14.722], [3.182, 3.883, 20.726], [-0.166, -0.284, 24.353], [5.25, -0.116, 20.179], [-0.285, 1.025, 20.181], [1.487, 4.884, 20.31], [8.443, 1.061, 18.264], [3.401, 9.572, 20.753], [-0.121, 9.048, 20.69], [6.838, 4.966, 24.37], [8.59, 6.264, 23.992], [3.338, 2.156, 24.412], [3.342, 3.6, 22.887], [1.589, -0.239, 22.4], [1.226, 4.186, 18.483], [3.342, 4.966, 24.362], [6.669, 8.928, 20.674], [-0.217, 8.109, 17.411], [6.206, 5.873, 12.237], [0.965, 7.608, 15.64], [8.198, 2.695, 11.191], [6.396, 7.085, 17.072], [5.131, 4.306, 19.668], [3.095, 1.835, 11.063], [2.333, 1.074, 14.382], [4.836, 6.596, 19.422], [1.386, 2.472, 16.796], [8.704, 6.099, 12.647], [7.156, 0.142, 16.154], [5.233, 1.286, 18.534], [8.274, 5.436, 16.752], [2.832, 0.775, 17.195], [8.415, 8.065, 15.747], [5.774, 1.603, 13.847], [7.763, 8.488, 13.303], [6.098, 8.445, 15.302], [0.084, 5.488, 16.039]]}, "notes_on_the_results": {"known_limit": "Where our DFT code holds a lanthanide's 4f shell in the core, it uses pslibrary's PAW files with an added f projector. That projector was set by agreement with VASP, so a repeat in VASP isn't wholly independent. "}, "run_times": ["melt and quench of 2 cells with the learned potential PET-MAD, 64 runs (164 atoms): 2,258 to 6,462 s each on 4 vCPUs (AMD EPYC, Intel Xeon).", "r²SCAN relaxation in our DFT code, 128 runs (164 atoms): 135 to 974 s each on 16 vCPUs (AMD EPYC, Intel Xeon).", "HSE06 single point in our DFT code, 4 runs (164 atoms): 419 to 680 s each on 16 vCPUs (AMD EPYC, Intel Xeon)."]}